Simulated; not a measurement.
{"formula": "Cs2Er2PaS6", "space_group": "C2/m", "property": "magnetic ground state among collinear orders", "method": {"name": "r²SCAN+rVV10", "program": "our DFT code", "known_error": "On compounds of Ce, Yb and the actinides in our tests, it told rightly whether a magnet has a net moment or is an antiferromagnet in 29 of 41, and gave moments to 30 of 43 that have no magnetic order. Its competing phases and elements may have used any of our builds. Put on one zero, their energies agreed within 0.13 meV per atom in nine of ten, but about one magnetic run in fifty ended in another state."}, "notes": ["The moments are spins alone, and a site's is that within a sphere whose radius is about 0.4 of its atom's shortest bond.", "The values with spin–orbit coupling rest on a further run, with no atom moved and the spins started along c. All the others leave it out. That run, and the one without it on the same k-points, are VASP's in r²SCAN, since our DFT code can't add it with our PAW files that hold 4f electrons in the core. VASP's hold them there too.", "Few compounds of Pa have been made, so a missing competing phase is likelier than usual.", "Er is calculated as trivalent, with its 4f electrons held in the core, so their moment and levels are left out. Its PAW file is pslibrary's, regenerated with an added f projector that was set by agreement with VASP.", "A partly filled 5f shell has several states in r²SCAN, and a calculation can end in one that is up to 0.1 eV per atom above the lowest, with another gap and another ranking of the magnetic orders.", "The moments on protactinium are the spins alone, without the orbital moment, which opposes the spin and is usually as large or larger. The real moments on protactinium, and their order, may be quite different, or they may vanish.", "r²SCAN puts the filled 5f levels of protactinium too high and the empty ones too low, so the real gap may be much wider than r²SCAN's.", "The ground state's values with spin–orbit coupling are our DFT code's without it, plus the changes that VASP finds in r²SCAN, since our DFT code can't add it with our PAW files that hold 4f electrons in the core."], "caution": "Some of these results are doubtful; see the notes after them.", "structure": {"cell": {"a": 6.917, "b": 12.003, "c": 8.497, "beta": 105.92}, "sites": [["Cs", "4g", 0, 0.1675, 0], ["Er", "4h", 0, 0.3336, 0.5], ["Pa", "2c", 0, 0, 0.5], ["S", "4i", 0.2748, 0, 0.3213], ["S", "8j", 0.227, 0.1677, 0.6784]], "relaxed_in": "r²SCAN+rVV10", "starting_structure": "a calculated one from the Alexandria database"}, "values": {"magnetic_order_without_4f_moments": "ferromagnetic", "kind_of_order_is_decided_in_this_method": false, "net_moment_without_4f_moments_μB_per_formula_unit": 1.0, "magnetisation_without_4f_moments_T": 0.034, "site_moments_without_4f_moments_μB": {"Pa": 0.91}, "with_spin_orbit": {"sizes_of_spin_moments_without_4f_moments_μB": {"Pa": 0.88}, "net_spin_moment_without_4f_moments_μB_per_formula_unit": 0.95}, "without_it_on_the_same_k_points": {"sizes_of_spin_moments_without_4f_moments_μB": {"Pa": 0.92}, "net_spin_moment_without_4f_moments_μB_per_formula_unit": 1.0}, "list_of_orders": [{"order": "parallel spins", "energy_meV_per_magnetic_atom": 0}, {"order": "spins opposed in none of the Pa–Pa pairs at 6.92 Å and all at 8.50 Å", "energy_meV_per_magnetic_atom": 0.0}, {"order": "spins opposed in 2/3 of the Pa–Pa pairs at 6.92 Å and none at 8.50 Å", "energy_meV_per_magnetic_atom": 2.7}, {"order": "spins opposed in 2/3 of the Pa–Pa pairs at 6.92 Å and all at 8.50 Å", "energy_meV_per_magnetic_atom": 2.8}]}, "ground_state": {"method": "r²SCAN+rVV10", "program": "our DFT code", "energy_above_hull_meV_per_atom": 0}, "notes_on_the_results": {"notes": ["By their coarse meshes of k-points, the list's energies can be several meV off.", "The magnetic order is undecided, since the lowest states are too close to rank with confidence. One of them has opposed spins and no net moment, and the values are for another.", "This is the lowest state found from eight collinear starts. The list's distances and energies, per Pa, are from rougher runs with fewer k-points, on the structure relaxed from parallel spins. With the full k-points, and relaxed only where that promised a gain, the best other state lies within 0.1 meV per Pa of it. In the rougher runs, an opposed order at +2.8 meV per Pa has a gap in r²SCAN+rVV10 that is 0.06 eV wider than parallel spins'. The list leaves out further states, from +3.0 up."]}}